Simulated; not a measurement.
{"formula": "SrCa2Ga", "space_group": "Pnma", "property": "electric field gradients and quadrupole couplings", "method": {"name": "r²SCAN", "program": "dft", "known_error": "These runs use the DFT code's usual PAW data, as the ground state did."}, "notes": ["The gradients are for atoms at rest. Vzz is the tensor's principal value of largest size. A coupling is the size of eQVzz/h, for the isotope's tabulated quadrupole moment Q (Stone, IAEA, INDC(NDS)-0833, 2021).", "The gradients are those of the magnetic state, whose order, uneven filling of the orbitals or slight distortion can give a site a gradient or an asymmetry that the structure's symmetry forbids. Where it makes a site's atoms differ, the largest is given. An NQR line leaves out the hyperfine field of that order, which would split it."], "caution": "Some of these results are doubtful; see the notes after them.", "values": {"sites": {"Sr": {"Vzz_1e21_V_per_m2": -5.5, "asymmetry": 0.96, "isotope": "87Sr", "quadrupole_coupling_size_MHz": 40.6, "highest_NQR_line_MHz": 6.23}, "Ca": {"Vzz_1e21_V_per_m2": 2.83, "asymmetry": 0.4, "isotope": "43Ca", "quadrupole_coupling_size_MHz": 2.79, "highest_NQR_line_MHz": 0.588}, "Ga": {"Vzz_1e21_V_per_m2": -5.04, "asymmetry": 0.7, "Vzz_axis": "at 41° to its shortest bond (to Ca)", "isotope": "69Ga", "quadrupole_coupling_size_MHz": 20.9, "highest_NQR_line_MHz": 11.3}}}, "structure": {"cell": {"a": 9.002, "b": 9.539, "c": 6.677}, "sites": [["Sr", "4c", 0.033, 0.25, 0.1023], ["Ca", "8d", 0.1683, 0.0599, 0.6293], ["Ga", "4c", 0.3768, 0.25, 0.922]], "relaxed_in": "r²SCAN", "starting_structure": "a calculated one from the Alexandria database"}, "ground_state": {"method": "r²SCAN", "program": "dft", "energy_above_hull_meV_per_atom": null, "magnetic_order": "ferromagnetic", "kind_of_order_is_decided_in_this_method": false}, "notes_on_the_results": {"notes": ["By Löwdin's projections in the DFT code, Ga's p orbital along the axis of Vzz holds 1.06 electrons, and the two across it 0.96 each on average. These counts move charge from anions to cations, so they compare only between sites with like neighbours, and to about 0.03 electron. In our tests an imbalance of under 0.2 electron followed the gradient poorly.", "At Sr and Ca, a coarser mesh of k-points may change the gradient by up to a quarter, or by 0.04 × 10²¹ V/m² where it is small.", "Where the asymmetry is near 1, Vzz's sign and axis say little.", "The remaining notes are on the crystal's structure and ground state.", "DFT often gives a metal weak moments that the real one lacks, so this one's may not be real.", "We don't give the energy above the hull, which is in doubt."]}, "run_times": {"this_property": ["r²SCAN single point with electric field gradients (16 atoms, 350 k-points, spin-polarised): 2.3 min on 16 vCPUs (Intel Xeon).", "r²SCAN single point with electric field gradients on a coarser k-mesh as a check (16 atoms, 160 k-points, spin-polarised): 3.0 min on 4 vCPUs (Intel Xeon).", "r²SCAN single point, 2 runs (16 atoms, 160 k-points, spin-polarised): 65 s to 1.9 min each on 16 vCPUs (AMD EPYC).", "Together these used 97 vCPU-minutes."]}}